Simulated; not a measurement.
{"property": "binding of a point defect to a dislocation", "host": "GaP", "host_structure": "zinc-blende", "dislocation": "Lomer edge dislocation", "burgers_vector": "1/2⟨110⟩, 3.86 Å long", "line": "⟨110⟩", "glide_plane": "{001}", "core": "Ga core", "form": "5/7 ring (rings as seen along the line)", "defect": "Ni in place of Ga", "definition": "The defect's energy in the perfect crystal less that at its best place found at the core, each over the same cell without it, so that a positive value means attraction. The defect is defined by the atoms added and removed, and may take any shape. The main value has the Fermi level at the middle of each method's own gap, and on each side the charge that HSE06 makes stable there, among those found. The cores' own bands keep their filling.", "cell": "A periodic cell of 560 atoms, 15.4 Å long along the line, has two straight dislocations of opposite sign. Each lies 19 Å from the nearest other, and the cell was strained to cancel its mean stress, except along the line. The two cores are chemically unlike, and can carry opposite charges, which shifts each one's electrostatic potential. One dislocation takes the defect.", "method": "Plane-wave PAW DFT in our DFT code, at 0 K, with no vibrations or spin–orbit coupling. Every run has a cutoff of 330 eV (the middle of its fade, and below the program's default for many elements) and Gaussian smearing of 0.01 eV. r²SCAN relaxed the structures, at its own lattice. The values in HSE06 and a dielectric-dependent r²SCAN hybrid (10.7% exact exchange, which is 1/ε∞ in r²SCAN) are single points on those. Each supercell's energy follows our DFT code's search for lower electronic states, magnetic ones included. The reference is a perfect supercell of 576 atoms with the same length along the line. Forces are under 0.02 eV/Å, at the k-point (¼, ¼, ¼). Charged cells have Kumagai and Oba's correction, with r²SCAN's static permittivity (a mean of 11.4), and the two cells are aligned by the potential at the atoms farthest from the cores. A charge counts only where our own test finds its carriers bound to the defect, and not spread through the cell or along a core. A carrier that only a hybrid's own relaxation would trap is missed.", "search": "At the core the learned potential PET-OMat made 54 relaxations, from unlike sites and from random leaps. At each charge of the main search another learned potential relaxed 33 starts. DFT relaxed 18 structures: the lowest of those and some sites picked for their strain or bonding, and at other charges its own lowest. The perfect crystal was searched likewise, with 5 in DFT.", "known_errors": "This kind of calculation missed its small check against measurements. In Si, r²SCAN binds neutral O 44% and neutral B 90% more strongly than measured, and neutral Au 53% more weakly, though measurements average over sites. A weaker check of sites, mostly against images of nitride alloys, passed with 9 of 10: in eight cases in GaN, AlN and diamond (four from one experiment) r²SCAN puts the solute on the observed side of the core, as its size alone would, and in GaN it picks the dislocation that gathers more Al, but not the one that gathers more Mg. Binding energies in other hosts, and the charge levels, are unchecked. In 15 repeats, a cell with 1.8 times the atoms changed r²SCAN's binding by 0.025 eV (3%) on average, and by up to 0.08 eV (20%) for a charged dopant in GaAs. In 5, a longer line changed it by 0.016 eV (1%) on average. In 29 random cases, two searches from different seeds, one twice as wide and neither with exchanges of atoms, gave main values within 0.05 eV in 25. For a vacancy and an interstitial in SiC they differed by 0.6 and 0.7 eV (19 and 66%). In 6 cases the energy at some charge differed by over 0.1 eV, so the other charges and the levels are less sure. On 67 bindings in 14 semiconductors, r²SCAN in VASP differed by 0.024 eV (2%) on average, and at most by 0.18 eV (43%), for Cu in InP. That leaves out five in which VASP ended in another spin state, and those in which it gave no value. In 58 tests of r²SCAN, PBEsol and RPBE on small cells, these settings gave forces within 0.5% of those at 600 eV with the default cores.", "doubts": ["A charged defect's binding here includes the electrostatic potential of a charged line, which depends on the distance to the other core, and in a real crystal on its screening.", "Some of these results are doubtful; see the notes after them."], "charge": {"at_the_core": -1, "in_the_perfect_crystal": -1}, "by_place": {"about": "r²SCAN's binding at each unlike place that it relaxed, with the charge 0 there and in the perfect crystal. It leaves out 1 where the defect didn't hold that charge or the other dislocation changed, which may be lower. ", "columns": ["x from the core's middle (Å)", "y", "the clean site's volume (% over the crystal's)", "nearest atoms", "binding (eV)"], "rows": [[-4.8, -1.3, 1.1, "4 P at 2.19–2.36 Å, with 1 μB, for 3 in the crystal"], [8.6, -1.2, 1.3, "4 P at 2.19–2.35 Å, with 1 μB, for 3 in the crystal", 0.41], [0.0, -4.6, -10.6, "4 P at 2.17 Å, with 1 μB, for 3 in the crystal", 0.33], [1.5, -2.0, 3.7, "3 P + 1 Ga at 2.17–2.52 Å, with 1 μB, for 3 in the crystal", 0.27], [0.1, 3.9, 11.0, "4 P at 2.35–2.41 Å", -0.25]]}, "structures_in_r²SCAN": {"about": "Of the main states. Atoms are given in Å from the guest, with z along the line, and at the core y normal to {001}. The crystal's nearest neighbours are 2.36 Å apart. A Löwdin charge depends on its basis, and suits only a comparison of the two places.", "clean_core": {"period_ang": 3.86, "in_7.71_ang_of_line": {"rings_of_3_4_5_or_7_atoms": {"5": 4, "7": 4}, "atoms_without_their_four_usual_neighbours": {"Ga bonded to 1 Ga and 3 P": 4}}, "shortest_and_longest_bonds_ang": {"Ga–P": [2.27, 2.62], "Ga–Ga": [2.42, 2.42]}, "least_and_greatest_bond_angle_deg": [99, 133]}, "at_the_core": {"ang_from_the_core's_middle": 8.8, "side": "the extra half-plane's (compressed)", "clean_site's_Voronoi_volume_percent_over_the_crystal's": 1.3, "clean_site's_neighbours": {"P": 4}, "electron's_potential_energy_at_the_clean_site_over_the_far_atoms'_eV": -0.02, "nearest_atoms": "4 P at 2.22–2.38 Å", "ang_off_its_site": 0.08, "host_atoms_that_moved_over_0.3_bonds": 0, "Lowdin_charge_e": 0.8, "moment_added_to_the_cell_muB": 2.0, "guest's_Hirshfeld_moment_muB": 1.19, "charge_correction_eV": 0.06, "atoms": ["Ni 0.00 0.00 0.00", "P 1.81 1.29 0.00", "P 0.46 -1.32 1.81", "P 0.46 -1.31 -1.81", "P -1.94 1.38 0.00", "Ga -1.35 -2.74 1.90", "Ga -1.35 -2.74 -1.91", "Ga 1.51 2.70 1.88", "Ga 1.51 2.70 -1.89", "Ga -3.74 -0.05 0.00", "Ga 0.10 -0.05 3.79", "Ga 0.10 -0.05 -3.79", "Ga 3.92 0.04 0.00", "Ga -2.36 2.71 1.89", "Ga -2.36 2.71 -1.90", "P -3.35 -1.42 1.91", "Ga 2.39 -2.74 1.93", "Ga 2.39 -2.74 -1.93", "P -3.35 -1.42 -1.92"]}, "in_the_perfect_crystal": {"nearest_atoms": "4 P at 2.27 Å", "ang_off_its_site": 0.1, "host_atoms_that_moved_over_0.3_bonds": 0, "Lowdin_charge_e": 0.83, "moment_added_to_the_cell_muB": 2.0, "guest's_Hirshfeld_moment_muB": 1.23, "charge_correction_eV": 0.06, "atoms": ["Ni 0.00 0.00 0.00", "P 1.08 -0.78 1.83", "P -0.07 2.26 -0.14", "P -2.16 -0.71 -0.13", "P 0.98 -0.71 -1.92", "Ga -0.01 -0.01 3.75", "Ga -1.13 3.12 1.78", "Ga 3.28 -0.01 1.86", "Ga 2.12 3.12 -0.10", "Ga -3.33 0.01 1.78", "Ga 1.09 -3.11 1.87", "Ga -2.24 -3.06 -0.09", "Ga 3.23 0.00 -2.00", "Ga 1.06 -3.06 -2.00", "Ga -0.03 0.01 -3.91", "Ga -3.36 0.01 -2.00", "Ga -1.14 3.16 -2.00"]}}, "notes_on_the_results": {"doubts": ["So whatever happens over about 5 Å from a core may owe more to the cell than to a lone dislocation."]}, "run_times": ["r²SCAN relaxation of the host alone in the dipole's cell, with a search for lower electronic states, in our DFT code (560 atoms): 37 s on one H200.", "a search of a defect's sites and shapes, with the learned potential PET-OMat, 2 runs (560 to 576 atoms): 99 to 142 s each on 16 vCPUs (Intel Xeon).", "r²SCAN relaxation of the defect in the dipole's cell, with a search for lower electronic states, in our DFT code, 18 runs (560 atoms): 76 to 153 s each on one H100.", "relaxations with a learned potential, and not DFT, 10 runs (560 to 576 atoms): 2 to 8 s each on one shared H100.", "HSE06 single point of the defect in the dipole's cell, with a search for lower electronic states, in our DFT code, 5 runs (560 atoms): 203 to 365 s each on one H100.", "HSE06 single point of the host alone in the dipole's cell, with a search for lower electronic states, in our DFT code (560 atoms): 84 s on one H200.", "r²SCAN relaxation of carriers that the clean core traps, in the dipole's cell, with a search for lower electronic states, in our DFT code (560 atoms): 41 s on one H200.", "HSE06 single point of carriers that the clean core traps, in the dipole's cell, with a search for lower electronic states, in our DFT code (560 atoms): 81 s on one H100.", "r²SCAN relaxation of carriers that the clean core traps, in the dipole's cell, with a search for lower electronic states, in our DFT code (560 atoms): 63 s on one H100.", "dielectric-dependent r²SCAN hybrid single point of the defect in the dipole's cell, with a search for lower electronic states, in our DFT code (560 atoms): 320 s on one H100.", "dielectric-dependent r²SCAN hybrid single point of the host alone in the dipole's cell, with a search for lower electronic states, in our DFT code (560 atoms): 104 s on one H200.", "r²SCAN relaxation of the host alone in the perfect supercell, with a search for lower electronic states, in our DFT code (576 atoms): 35 s on one H200.", "r²SCAN relaxation of the defect in the perfect supercell, with a search for lower electronic states, in our DFT code, 5 runs (576 atoms): 70 to 116 s each on one H100.", "HSE06 single point of the defect in the perfect supercell, with a search for lower electronic states, in our DFT code, 4 runs (576 atoms): 140 to 396 s each on one H100.", "HSE06 single point of the host alone in the perfect supercell, with a search for lower electronic states, in our DFT code (576 atoms): 79 s on one H200.", "dielectric-dependent r²SCAN hybrid single point of the defect in the perfect supercell, with a search for lower electronic states, in our DFT code (576 atoms): 262 s on one H100.", "dielectric-dependent r²SCAN hybrid single point of the host alone in the perfect supercell, with a search for lower electronic states, in our DFT code (576 atoms): 112 s on one H200."]}